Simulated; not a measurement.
{"defect": "a vacancy of N", "passivant": "O", "place": "0.2 Å into the Si from interface 1, Si(001) under Si₂N₂O", "stack": "Si₂N₂O on Si(001)", "series": ["the passivants of one N vacancy (at N134, a vacancy of N) in a stack of Si₂N₂O on Si(001), by the passivant"], "model": "The clean cell has 244 atoms and is 11.5 × 11.5 Å in the plane. It repeats 18 Å of Si and 10 Å of amorphous Si₂N₂O, with no vacuum. In the plane the Si has r²SCAN's lattice constant (a = 5.444 Å). The film is one small, fully bonded network of about 2.9 g/cm³, which stands in for the glass. The channel's atoms with one, two and three bonds to O or N number 2, 6 and 1 at interface 1, and 2, 6 and 1 at interface 2. The cell is one of 48 networks that were annealed by switching bonds under a model of springs, with eight H atoms on chosen sorts of site. The learned potential PET-MAD relaxed the lowest, and r²SCAN chose among eight for a low energy, a clean gap, a small field in the channel and a usual density. The first choice broke bonds as it aged, and this is a later one. The cell was aged until 47 anneals and pushes with PET-MAD proposed nothing that r²SCAN put 0.01 eV lower. r²SCAN then relaxed its atoms and its period. A real interface has many local structures, and this is only one.", "method": "Plane-wave PAW DFT in our DFT code, with waves that fade out about a cutoff of 510 eV and end at 561, the one k-point (¼, ¼, ¼) and 0.01 eV of Gaussian smearing. The meta-GGA r²SCAN and the screened hybrid HSE06 each relaxed all the atoms, at a fixed lattice. The learned potential PET-MAD, which knows no charge, relaxed 72 starts of the bare defect and 52 with the passivant, and proposed their forms. Rough neutral single points, and then the relaxed states' orbitals, suggested which charges could be stable with the Fermi level between about -1.5 and 2.7 eV on HSE06's scale below. No charge past ±4 was tried, nor past ±2 in a cell that differs from the clean one only by an O atom or an added H. r²SCAN relaxed the likeliest forms, and any that were built by rule, with the charge +3, +1, 0 or −1 when bare and +1, 0 or −1 with the passivant. In each charge that the bare defect or the passivated one held, it also relaxed any new form among the lowest two that another learned potential found from those forms and 32 or more distortions. For the bare and the passivated defect that search had two rounds, whose starts and forms are counted together, repeats included. The second had more and other distortions, and handed up to twice as many forms to r²SCAN. HSE06 relaxed the lowest of them, and further starts. Each charge's lowest state was then solved again with a free spin and a search for lower electronic states. A charge counts only if it stays at the defect, and its periodic images are removed by this study's own solution of Komsa and Pasquarello's model for layered dielectrics. The single points are only of the charges that HSE06 holds. So small a cell can't show a shallow level. A layer's band edges are calculated apart, in the same functional on a k-mesh, and lined up by the potential at its inner atoms. They are the bulk material's, and lack a thin layer's confinement, though a monolayer's are those of the lone sheet. A crystal's have r²SCAN's shift from spin–orbit coupling, which nothing else has, and a glass's lie in the tails of its bands. No energy has vibrations or temperature.", "known_errors": "Against 10 measured activation energies of H₂'s reaction with dangling bonds and of the H's loss, with zero-point terms, HSE06 was 0.35 eV off on average (16% of their size). That missed our marks, but beat predicting no change between like cases. The others' mean misses were: HISS 0.36 eV (17%), r²SCAN 0.39 eV (18%). At the Si and Ge of a channel, its barriers counted from H₂ in the gas were on average 0.33 eV too low (21%), and its energies to free an H atom 0.48 eV too high (18%). Some of the measured barriers count from H₂ dissolved in the oxide, which could move that first error by 0.1 eV (6%) either way. Those are all in Si, SiGe, SiC or SiO₂, and no other material's, passivant's or step's energy was checked. r²SCAN's anharmonic X–H stretches were on average 2.6% from 12 measured ones, some of them on free surfaces. That failed our check, as it did no better between like cases than predicting no change. Against 10 measured levels of dangling bonds at Si and SiC under SiO₂, HSE06 was 0.58 eV off on average (28% of the gap). That failed our check, as it did no better between like cases than predicting no change. On Si its +1/0 levels were on average 0.31 eV too low (28%), and its 0/−1 levels 0.13 eV too high (12%). On SiC those of a C adatom over a second-layer C, which may not be the measured centre, were 2.01 eV too high (62%). Against 46 measured levels of main-group defects in bulk crystals, placed in the middle of such stacks' channels, HSE06 gave a value for 43, and was 0.13 eV off on average (7% of the gap). That missed our marks, but beat predicting no change between like cases. Against 24 measured levels of transition metals placed likewise, HSE06 was 0.18 eV off on average (13% of the gap). That passed our check. Against 9 measured levels in insulators, which are less surely assigned, HSE06 gave a value for 7, and was 0.54 eV off on average (8% of the insulator's calculated gap), mostly too low. That missed our marks, but beat predicting no change between like cases. Against 36 measured valence offsets at insulators, HSE06 was 0.73 eV off on average (36% of their size), mostly too low. That missed our marks, but beat predicting no change between like cases. HSE06's isotropic hyperfine couplings were a median of 22% from 9 measured ones. That missed our marks, but beat predicting no change between like cases. A 4×4 k-mesh moved r²SCAN's formation energies of seven defects by up to 0.03 eV (about 1%) in a stack on Si that is 12 Å wide, and a Si vacancy's by 0.18 eV (about 5%) in one of 11 Å. The search for forms had one round unless the method says two, and it can miss a lower one, above all in a glass. After one round, a harder search put some charge over 0.1 eV lower in r²SCAN in 18 of 70 random defects, by 0.55 eV on average (19% of those formation energies) and up to 1.3. After two, a third round did so in 8 of 50 others, by 0.47 eV on average (23% of those formation energies) and up to 1.0. A state with fewer than two unpaired electrons had our DFT code's light search for lower electronic states, and its standard one lowered none of 180 such states. In 139 defects, VASP's r²SCAN levels on the same structures differed by 0.02 eV on average (0.8% of the first layer's HSE06 gap). In 73 cases drawn at random, a wider search from another seed found a passivated form over 0.1 eV lower in r²SCAN for 21, by up to 3.44 eV (74% of its binding energy). In 69 cases, VASP's r²SCAN binding energy on the same structures differed by 0.03 eV on average (0.5%).", "notes": ["Bare: In HSE06's charge +1 a neighbouring O has moved into the vacant site and left its own, which makes another defect. So a level between such a charge and another joins two different defects.", "With the passivant: In HSE06 these atoms have left their sites in the clean stack, by up to 1.6 Å: in charge −1, Si112 and N128. The energies and levels of such a charge include that rearrangement.", "With the passivant: At a level outside the gap of Si, one of the two charges would in time give its carrier to those bands. It stays at the defect here, since this thin cell's gap is wider or its own atoms hold it."], "conventions": "Edges, levels and orbitals count from each functional's own valence edge of Si, where that layer comes nearest to the bare defect. A built-in field makes that edge vary with depth, which moves any energy that changes the charge. A binding energy is what it takes to remove the passivant, and a reaction energy is negative where passivation gives energy off. An energy at an edge or at mid-gap has the Fermi level there in Si, and each defect in its lowest held charge. Atoms keep their numbers in the clean stack, added ones follow those, and z runs across the layers. Each near atom is at its periodic image nearest the defect, so a bond may cross the cell's edge. An IAO charge is an atom's charge in our DFT code's intrinsic atomic orbitals.", "band_edges_eV": {"HSE06": {"Si": {"valence": 0.0, "conduction": 1.13}, "amorphous Si₂N₂O": {"valence": -1.5, "conduction": 3.51}}, "HISS": {"Si": {"valence": 0.0, "conduction": 1.41}, "amorphous Si₂N₂O": {"valence": -1.8, "conduction": 4.08}}, "TASK": {"Si": {"valence": 0.0, "conduction": 1.0}, "amorphous Si₂N₂O": {"valence": -1.39, "conduction": 3.9}}, "r²SCAN": {"Si": {"valence": 0.0, "conduction": 0.76}, "amorphous Si₂N₂O": {"valence": -1.14, "conduction": 2.93}}, "G₀W₀ from HSE06, in the bulk crystal, on HSE06's scale, with no like correction to the defect's levels": {"known_error": "G₀W₀'s edges aren't shown to be better than the hybrids'. It has no vertex terms or vibrations, its gap of Si is 1.41 eV, or 26% over the 1.12 measured at room temperature, and a start from r²SCAN made seven crystals' gaps 6 to 15% narrower.", "Si": {"valence": -0.55, "conduction": 0.86}}}, "binding_energy_eV": {"against a free O atom": {"with both in charge +1": {"HSE06": 7.8, "HISS": 8.01, "r²SCAN": 8.07}, "with both in charge 0": {"HSE06": 7.73, "HISS": 7.95, "r²SCAN": 7.96}, "with both in charge −1": {"HSE06": 7.36, "HISS": 7.51, "r²SCAN": 7.72}, "at the valence edge": {"HSE06": 7.8, "HISS": 8.01, "r²SCAN": 8.07}, "at mid-gap": {"HSE06": 7.8, "HISS": 8.01, "r²SCAN": 8.04}, "at the conduction edge": {"HSE06": 7.36, "HISS": 7.62, "r²SCAN": 7.73}}}, "reaction_energy_at_mid-gap_eV": {"exchanging atoms with O₂ molecules": {"HSE06": -5.08, "HISS": -5.48, "r²SCAN": -5.21}, "from H₂O, giving off H₂": {"HSE06": -2.46, "HISS": -2.72, "r²SCAN": -2.72}}, "effect on the gap of Si": {"bare, it has a deep level in the gap; with the passivant, it has a deep level in the gap": ["HSE06", "HISS", "TASK", "r²SCAN"]}, "lowest_held_charges_as_the_Fermi_level_rises_through_that_gap": {"bare": {"HSE06": ["+1", "0", "−1"], "HISS": ["+1", "0", "−1"], "TASK": ["+1", "0", "−1"], "r²SCAN": ["+1", "0", "−1"]}, "passivated": {"HSE06": ["+1", "0"], "HISS": ["+1", "0"], "TASK": ["+1", "0"], "r²SCAN": ["+1", "0"]}}, "charge_transition_levels_eV": {"bare": {"+1/0": {"HSE06": 0.65, "HISS": 0.81, "TASK": 0.36, "r²SCAN": 0.34}, "0/−1": {"HSE06": 0.76, "HISS": 1.08, "TASK": 0.51, "r²SCAN": 0.53}}, "passivated": {"+1/0": {"HSE06": 0.72, "HISS": 0.88, "TASK": 0.55, "r²SCAN": 0.45}, "0/−1": {"HSE06": 1.13, "HISS": 1.52, "TASK": 1.01, "r²SCAN": 0.77}}}, "agreement_of_the_functionals": {"spread_of_the_binding_energy_at_mid-gap": "0.24 eV, or 3% of HSE06's binding energy", "all_give_the_reaction_with_the_elements_one_sign": true}, "bare_at_mid-gap_in_HSE06": [{"charge": "+1", "net_spin_moment_mu_B": 0, "atoms": [{"atom": "Si215", "bonds_angstrom": {"N141": 1.727, "N158": 1.741, "O235": 1.756, "Si180": 2.355}, "bond_angles_degrees": [84.7, 104.5, 105.2, 110.8, 119.8, 124.0], "iao_charge": 1.13, "iao_charge_in_the_clean_stack": 1.55}, {"atom": "Si112", "bonds_angstrom": {"N128": 1.709, "O235": 1.918, "Si103": 2.367, "Si104": 2.42}, "bond_angles_degrees": [101.4, 108.9, 109.6, 110.0, 111.1, 115.4], "iao_charge": 0.82, "iao_charge_in_the_clean_stack": 0.84}, {"atom": "Si110", "bonds_angstrom": {"N157": 1.789, "O235": 1.968, "Si101": 2.343, "Si102": 2.362}, "bond_angles_degrees": [100.9, 106.8, 109.5, 111.0, 111.8, 116.2], "iao_charge": 0.83, "iao_charge_in_the_clean_stack": 0.83}, {"atom": "Si180", "bonds_angstrom": {"O223": 1.637, "N131": 1.692, "N138": 1.754, "Si215": 2.355}, "bond_angles_degrees": [92.9, 95.8, 104.8, 109.6, 115.1, 138.4], "iao_charge": 1.26, "iao_charge_in_the_clean_stack": 1.65}, {"atom": "O235", "bonds_angstrom": {"Si215": 1.756, "Si112": 1.918, "Si110": 1.968}, "bond_angles_degrees": [116.7, 119.2, 123.8], "iao_charge": -0.8, "iao_charge_in_the_clean_stack": -0.92}], "distances_across_the_defect_angstrom": {"Si215–Si112": 3.13, "Si215–Si110": 3.21, "Si112–Si110": 3.43}, "new_bonds_angstrom": {"Si110–O235": 1.97, "Si112–O235": 1.92, "Si180–Si215": 2.36}, "broken_bonds_angstrom": {"Si180–O235": 3.57}, "largest_move_of_a_host_atom_angstrom": {"within 5 Å": 2.57, "beyond": 0.27}, "included_correction_for_periodic_images_eV": 0.09}], "passivated_in_HSE06": [{"charge": "+1", "net_spin_moment_mu_B": 0, "atoms": [{"atom": "O245", "bonds_angstrom": {"Si215": 1.716, "Si112": 1.924, "Si110": 1.975}, "bond_angles_degrees": [114.3, 119.0, 125.5], "iao_charge": -0.8}], "new_bonds_angstrom": {"Si110–O245": 1.97, "Si112–O245": 1.92, "Si215–O245": 1.72}, "largest_move_of_a_host_atom_angstrom": {"within 5 Å": 0.13, "beyond": 0.06}, "included_correction_for_periodic_images_eV": 0.08, "near_atoms_angstrom": {"O245": [-0.06, -0.31, -0.08], "Si215": [-0.3, -0.32, 1.62], "Si112": [-0.12, 1.44, -0.87], "Si110": [-0.12, -2.02, -1.06], "N128": [-0.02, 2.43, 0.52], "O235": [-1.88, -0.15, 1.86], "N141": [0.56, 0.86, 2.5], "N158": [0.17, -1.86, 2.21], "Si199": [1.38, 2.13, 1.62], "Si104": [1.88, 1.66, -2.19], "Si103": [-2.09, 1.72, -2.16], "N157": [-0.27, -3.5, -0.07], "N159": [2.91, 1.44, 1.51], "Si102": [1.84, -1.96, -2.37], "Si101": [-2.01, -1.76, -2.42], "Si216": [-0.84, -3.24, 1.59], "Si180": [-2.66, -1.39, 2.61]}}, {"charge": "0", "net_spin_moment_mu_B": 1, "atoms": [{"atom": "O245", "bonds_angstrom": {"Si215": 1.636, "Si112": 1.687}, "bond_angles_degrees": [125.5], "iao_charge": -0.9}, {"atom": "Si110", "bonds_angstrom": {"N157": 1.755, "Si101": 2.298, "Si102": 2.307}, "bond_angles_degrees": [116.8, 118.6, 123.3], "iao_charge": 0.43, "iao_charge_in_the_clean_stack": 0.83}], "new_bonds_angstrom": {"Si112–O245": 1.69, "Si215–O245": 1.64}, "largest_move_of_a_host_atom_angstrom": {"within 5 Å": 0.73, "beyond": 0.16}, "hirshfeld_spins": {"Si110": 0.4}, "hyperfine_couplings_MHz": [{"atom": "Si110", "isotope": "Si-29", "isotropic": -112.7, "principal_values": [-235.2, -52.9, -50.1]}, {"atom": "Si92", "isotope": "Si-29", "isotropic": -54.2, "principal_values": [-56.5, -54.8, -51.4]}, {"atom": "O245", "isotope": "O-17", "isotropic": -40.4, "principal_values": [-46.0, -37.6, -37.5]}, {"atom": "Si109", "isotope": "Si-29", "isotropic": -22.7, "principal_values": [-26.2, -21.0, -20.8]}], "localised_orbitals": [{"eV": 0.38, "spin": "up", "filling": 1.0, "share_on_the_near_atoms": 0.54, "largest_shares": {"Si110": 0.35}}], "included_correction_for_periodic_images_eV": 0.0}, {"charge": "−1", "net_spin_moment_mu_B": 0, "atoms": [{"atom": "O245", "bonds_angstrom": {"Si215": 1.615, "Si110": 1.657}, "bond_angles_degrees": [135.0], "iao_charge": -0.89}, {"atom": "Si104", "bonds_angstrom": {"N128": 1.749, "Si113": 2.338, "Si94": 2.422, "Si97": 2.431}, "bond_angles_degrees": [91.8, 100.8, 105.6, 107.7, 126.0, 126.6], "iao_charge": 0.46, "iao_charge_in_the_clean_stack": -0.08}, {"atom": "Si112", "bonds_angstrom": {"N128": 1.782, "Si103": 2.382, "Si189": 2.435}, "bond_angles_degrees": [95.5, 114.7, 128.2], "iao_charge": 0.12, "iao_charge_in_the_clean_stack": 0.84}, {"atom": "N128", "bonds_angstrom": {"Si199": 1.733, "Si104": 1.749, "Si112": 1.782}, "bond_angles_degrees": [108.4, 112.2, 132.6], "iao_charge": -1.03, "iao_charge_in_the_clean_stack": -1.09}, {"atom": "Si189", "bonds_angstrom": {"O237": 1.638, "N146": 1.772, "N161": 1.807, "Si112": 2.435}, "bond_angles_degrees": [92.4, 94.3, 101.4, 104.2, 105.8, 152.9], "iao_charge": 1.13, "iao_charge_in_the_clean_stack": 1.59}], "new_bonds_angstrom": {"Si104–N128": 1.75, "Si110–O245": 1.66, "Si112–Si189": 2.44, "Si215–O245": 1.62}, "broken_bonds_angstrom": {"Si104–Si112": 2.86, "N128–Si189": 3.15}, "largest_move_of_a_host_atom_angstrom": {"within 5 Å": 1.64, "beyond": 0.4}, "localised_orbitals": [{"eV": 0.6, "spin": "both", "filling": 1.0, "share_on_the_near_atoms": 0.51, "largest_shares": {"Si112": 0.31, "Si103": 0.08, "Si189": 0.06, "N128": 0.06}}], "included_correction_for_periodic_images_eV": 0.07}], "higher_forms_with_the_passivant": {"charge +1": {"r²SCAN": [{"eV_higher": 0.36, "net_spin_moment_mu_B": 0, "new_bonds_angstrom": {"Si104–N128": 1.82, "Si110–O245": 1.67, "Si112–Si189": 2.46, "Si215–O245": 1.62}, "broken_bonds_angstrom": {"Si104–Si112": 3.13, "N128–Si189": 3.12}}]}, "charge 0": {"HSE06": [{"eV_higher": 0.16, "net_spin_moment_mu_B": 1, "new_bonds_angstrom": {"Si104–N128": 1.77, "Si110–O245": 1.66, "Si112–Si189": 2.41, "Si215–O245": 1.62}, "broken_bonds_angstrom": {"Si104–Si112": 3.0, "N128–Si189": 3.15}}], "r²SCAN": [{"eV_higher": 0.04, "net_spin_moment_mu_B": 1, "new_bonds_angstrom": {"Si104–N128": 1.78, "Si110–O245": 1.66, "Si112–Si189": 2.41, "Si215–O245": 1.62}, "broken_bonds_angstrom": {"Si104–Si112": 3.01, "N128–Si189": 3.15}}]}, "charge −1": {"r²SCAN": [{"eV_higher": 0.11, "net_spin_moment_mu_B": 0, "new_bonds_angstrom": {"Si112–O245": 1.68, "Si215–O245": 1.63}}, {"eV_higher": 0.15, "net_spin_moment_mu_B": 0, "new_bonds_angstrom": {"Si104–N128": 1.75, "Si110–O245": 1.63, "Si112–Si189": 2.45, "Si112–Si215": 2.27, "N158–Si191": 1.96, "Si215–O245": 1.63}, "broken_bonds_angstrom": {"Si104–Si112": 3.2, "N128–Si189": 3.07, "N158–Si215": 3.2}}, {"eV_higher": 0.2, "net_spin_moment_mu_B": 0, "new_bonds_angstrom": {"Si110–O245": 1.68, "Si215–O245": 1.63}}, {"eV_higher": 0.45, "net_spin_moment_mu_B": 0, "new_bonds_angstrom": {"Si104–N128": 1.74, "Si110–O245": 1.62, "Si112–Si189": 2.5, "Si112–Si215": 2.52, "Si215–O245": 1.66}, "broken_bonds_angstrom": {"Si104–Si112": 3.24, "N128–Si189": 3.04}}]}}, "run_times": ["r²SCAN relaxation in our DFT code, 27 runs (243 to 244 atoms): 43 to 537 s each on 16 vCPUs (AMD EPYC, Intel Xeon).", "search of the defect's forms with the learned potential PET-MAD, 4 runs (243 to 244 atoms): 266 to 470 s each on 16 vCPUs (AMD EPYC, Intel Xeon).", "r²SCAN single point with a search for lower states in our DFT code, 4 runs (243 to 244 atoms): 87 to 156 s each on 16 vCPUs (AMD EPYC).", "r²SCAN rough single points on the proposed forms in our DFT code, 12 runs (243 to 244 atoms): 36 to 160 s each on 16 vCPUs (AMD EPYC, Intel Xeon, Intel Xeon 6975P-C).", "relaxations with a learned potential, and not DFT, 12 runs (243 to 244 atoms): 6 to 17 s each on one shared H100.", "HSE06 relaxation in our DFT code, 6 runs (243 to 244 atoms): 220 to 1,305 s each on 16 vCPUs (AMD EPYC, AMD EPYC 9755, Intel Xeon).", "HSE06 single point with a search for lower states in our DFT code, 4 runs (243 to 244 atoms): 364 to 881 s each on 32 vCPUs (AMD EPYC, Intel Xeon).", "HISS single point with a search for lower states in our DFT code, 4 runs (243 to 244 atoms): 365 to 1,758 s each on 32 vCPUs (AMD EPYC, Intel Xeon).", "TASK single point with a search for lower states in our DFT code, 4 runs (243 to 244 atoms): 93 to 460 s each on 16 vCPUs (AMD EPYC, Intel Xeon).", "r²SCAN relaxation in our DFT code, 17 runs (244 atoms): 11 to 26 s each on one H100.", "r²SCAN single point with a search for lower states in our DFT code, 4 runs (244 atoms): 11 to 20 s each on one H100.", "HSE06 relaxation in our DFT code, 5 runs (244 atoms): 14 to 23 s each on one H100.", "HSE06 single point with a search for lower states in our DFT code, 3 runs (244 atoms): 29 to 35 s each on one H100.", "HISS single point with a search for lower states in our DFT code, 3 runs (244 atoms): 44 to 47 s each on one H100.", "TASK single point with a search for lower states in our DFT code, 3 runs (244 atoms): 11 to 13 s each on one H100."]}